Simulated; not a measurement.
{"material": "bilayer CrPS₄", "family": "van der Waals bilayers", "design": {"layer": "CrPS4"}, "joint": "bilayer CrPS₄", "method": "Two layers in vacuum, at 0 K, with their atoms and lattice relaxed in r²SCAN+rVV10 (PAW, 500 eV, and 700 eV for the lattice). They are also pressed up to 1.2 Å closer and relaxed again, and the lower minimum is kept. Stiffnesses are those between the layers' centres of mass, with each plane of atoms free to move as a whole, and that for shear is the mean of two directions. The parted layers keep the joint's lattice. Where a crystal has two unlike gaps that alternate, only one is calculated. Band gaps are found on a k-mesh, where any spin–orbit shift is r²SCAN's, and any shift to HSE06 is interpolated from a mesh that may be coarser. Energies and forces have no spin–orbit coupling or dipole correction. No other stacking, magnetic order or charge-density wave is sought.", "check_against_measurements": {"summary": "Against the shear modes of few-layer graphene, hBN and 18 stacks of chalcogenides, measured by Raman scattering or pump and probe, the mean shear stiffness was 38% off in a change between two of them, and it met the check's bar only without Bi₂Te₃ (Zhao et al., 2014), which had been set aside beforehand. It was too low in every case, and by 26 to 62% in the tellurides, among them MnBi₂Te₄ (Bartram et al., 2022), the only magnet or ternary, and one crystal's softer direction was threefold off (Froehlicher et al., 2017). Against breathing modes the normal stiffness was too low in 17 of 20 crystals, and most of its error is from Bi₂Te₃ and MnBi₂Te₄, whose measurements others contradict. The gap was 0.15 Å wider on average than 26 bulk crystals' (Crystallography Open Database), or 0.08 Å without the four whose outermost atoms are pnictogens. The work of separation missed its bar, and at 0.19 J/m² off in a change did no better than predicting none.", "properties": {"shear stiffness": {"bar": "met", "least_change_taken_as_resolved": "40%"}, "normal stiffness": {"bar": "missed, with an error in a change of 76% on all 20 crystals, against a bar of 28%, and 104% for predicting no change", "least_change_taken_as_resolved": "80%"}, "gap between the layers": {"bar": "missed, with an error in a change of 0.33 Å, against a bar of 0.15, and 0.64 for predicting no change", "least_change_taken_as_resolved": "0.35 Å"}}, "failed": {"work of separation": "an error in a change of 0.19 J/m², against a bar of 0.10 and 0.19 for predicting no change"}}, "start": "The layers began as they lie in a library's structure of the crystal, which a learned potential had relaxed. Their gap began at 2.96 Å. Once relaxed, they were pressed 1.2 Å closer and relaxed again, which led to the same energy, within 0.002 J/m².", "spins": "The spins began parallel. The cell's moment is 12.00 μB.", "k_mesh": [10, 9], "values": {"normal_stiffness_GPa_per_nm": 48.9, "breathing_mode_per_cm": 39.3, "breathing_mode_share_of_rigid_motion": 0.99, "shear_stiffness_GPa_per_nm": 17.6, "shear_modes_per_cm": [19.9, 26.8], "gap_between_outermost_nuclei_angstrom": 2.495, "nearest_atoms": "S–S", "nearest_distance_angstrom": 3.61, "work_of_separation_J_per_m2": 0.257, "rigid_pull_angstrom_and_J_per_m2": [[-0.3605, 0.0479], [-0.1805, 0.01], [-0.0005, 0.0], [0.1795, 0.0069], [0.3595, 0.023], [0.5395, 0.0437], [0.7195, 0.0656], [0.8995, 0.0872], [1.0795, 0.1072]], "one_layer_as_it_lies_in_the_joint": {"method": "HSE06 without spin–orbit coupling", "band_gap_eV": 2.28}, "bilayer": {"method": "HSE06 without spin–orbit coupling", "band_gap_eV": 2.19}}, "structure_before_relaxing": {"lattice_angstrom": [[6.5643, 0.0, 0.0], [-4.0972, 6.083, 0.0], [0.0, 0.0, 25.92]], "symbols": ["Cr", "S", "Cr", "S", "S", "P", "P", "S", "S", "S", "S", "S", "Cr", "S", "Cr", "S", "S", "P", "P", "S", "S", "S", "S", "S"], "positions_angstrom": [[-1.043, 1.549, 9.627], [1.553, 5.467, 10.806], [-3.054, 4.534, 9.627], [0.162, 2.472, 11.481], [3.375, 2.273, 10.504], [-0.189, 4.294, 10.662], [2.656, 1.789, 8.592], [0.914, 0.616, 8.448], [-0.908, 3.81, 8.75], [4.212, 0.779, 7.773], [-1.745, 5.304, 11.481], [2.305, 3.611, 7.773], [-0.855, 1.676, 16.293], [1.741, 5.594, 17.472], [-2.865, 4.661, 16.293], [0.35, 2.599, 18.147], [3.563, 2.4, 17.17], [-0.001, 4.421, 17.328], [2.845, 1.916, 15.258], [1.103, 0.743, 15.114], [-0.719, 3.937, 15.416], [4.401, 0.906, 14.439], [-1.557, 5.431, 18.147], [2.494, 3.738, 14.439]], "layer": [0, 0, 0, 0, 0, 0, 0, 0, 0, 0, 0, 0, 1, 1, 1, 1, 1, 1, 1, 1, 1, 1, 1, 1]}, "structure": {"lattice_angstrom": [[6.5339, 0.0232, 0.0], [-4.0568, 6.0231, 0.0], [0.0, 0.0, 25.92]], "symbols": ["Cr", "S", "Cr", "S", "S", "P", "P", "S", "S", "S", "S", "S", "Cr", "S", "Cr", "S", "S", "P", "P", "S", "S", "S", "S", "S"], "positions_angstrom": [[-1.025, 1.537, 9.87], [1.56, 5.429, 11.046], [-3.018, 4.495, 9.87], [0.186, 2.458, 11.713], [3.37, 2.27, 10.759], [-0.168, 4.265, 10.888], [2.664, 1.795, 8.85], [0.936, 0.63, 8.694], [-0.88, 3.785, 8.984], [4.202, 0.784, 8.023], [-1.709, 5.272, 11.713], [2.306, 3.599, 8.023], [-0.851, 1.655, 16.05], [1.729, 5.542, 17.227], [-2.843, 4.613, 16.05], [0.36, 2.574, 17.897], [3.545, 2.388, 16.937], [0.001, 4.378, 17.07], [2.833, 1.908, 15.032], [1.105, 0.744, 14.875], [-0.705, 3.903, 15.162], [4.374, 0.901, 14.208], [-1.537, 5.389, 17.897], [2.479, 3.715, 14.208]], "layer": [0, 0, 0, 0, 0, 0, 0, 0, 0, 0, 0, 0, 1, 1, 1, 1, 1, 1, 1, 1, 1, 1, 1, 1]}, "run_times": ["r²SCAN+rVV10 relaxation of the lattice in the DFT code, 2 runs (24 atoms): 745 to 899 s each on 16 vCPUs (AMD EPYC).", "r²SCAN+rVV10 relaxation, 3 runs (12 to 24 atoms): 44 to 197 s each on 16 vCPUs (AMD EPYC).", "r²SCAN+rVV10 single points, 90 runs (24 atoms): 47 to 482 s each on 16 vCPUs (AMD EPYC, Intel Xeon).", "r²SCAN+rVV10 band edges, 4 runs (12 to 24 atoms): 23 to 58 s each on 16 vCPUs (AMD EPYC).", "HSE06 band edges, 2 runs (12 to 24 atoms): 95 to 462 s each on 16 vCPUs (AMD EPYC)."]}